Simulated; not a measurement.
{"formula": "Ga2O3", "space_group": "C2/m", "property": "point defect", "of": {"defect": "Se on O's site", "site": ["O", "4i", 0.1642, 0, 0.6092]}, "method": {"name": "DD-RSH-CAM supercell at one k-point, with the atoms relaxed from where r²SCAN left them after a search in PBEsol, and corrected for its size, with r²SCAN's changes of energy in a larger supercell of 160 atoms", "program": "VASP 6.6.1, with our DFT code for the band gap and the permittivities, and pydefect 0.10.1 for the correction", "known_error": "This sort of defect wasn't checked systematically, but donors' levels deeper than 0.1 eV were 0.4 eV from measured ones on average, and anion vacancies' 0.2 eV; those tests had no larger supercell and no relaxation in the hybrid. This method failed a later check on impurities of many sorts, though it would have passed without the cases in Ge. It missed 6 of 24 measured levels, and we allowed at most a fifth. With each missed one put at a band edge, it was off by 19% of the gap on average, and a guess of mid-gap by 28%. That leaves out 82 more, which it hadn't settled or hadn't been run for. Of the 17 in hosts other than Ge it missed 3, and was off by 14%, against that guess's 25%."}, "notes": ["No charge more positive than +4 was calculated, though it may reach one, so a level may be missing. An electron that might trap itself beside it wasn't sought. Only the nearest neighbours are listed, so longer bonds may be left out. An element's sites are numbered in the order in which the structure lists them.", "In our tests on nine oxides of Zn, Cd or main-group metals, DD-RSH-CAM's gap was always wider than the measured one, by 0.7 eV on average. So this gap may be too wide, and levels may lie nearer one edge or both than is given.", "The remaining notes are on the crystal's structure and ground state.", "The gap in r²SCAN is typically 20 to 30% too narrow, by our tests."], "caution": "Some of these results are doubtful; see the notes after them.", "structure": {"cell": {"a": 12.255, "b": 3.039, "c": 5.808, "beta": 103.81}, "sites": [["Ga", "4i", 0.0905, 0, 0.2948], ["Ga", "4i", 0.3413, 0, 0.1855], ["O", "4i", 0.1642, 0, 0.6092], ["O", "4i", 0.1733, 0, 0.0635], ["O", "4i", 0.4963, 0, 0.7562]], "relaxed_in": "r²SCAN", "starting_structure": "a measured one from the Crystallography Open Database"}, "values": {"host_band_gap_eV": 5.73, "stable_charges": [4, 2, 0], "further_charges_may_be_stable": true, "transition_levels": [{"charges": "+4/+2", "above_valence_band_eV": 2.27, "below_conduction_band_eV": 3.46}, {"charges": "+2/0", "above_valence_band_eV": 2.71, "below_conduction_band_eV": 3.02}]}, "ground_state": {"method": "r²SCAN", "program": "our DFT code", "energy_above_hull_meV_per_atom": 0, "magnetic_order": "none"}, "notes_on_the_results": {"notes": ["Charges from +4 to −2 were calculated, in a supercell of 80 atoms whose images lie 9.5 Å apart. There, at one mean-value k-point, away from Γ, VASP relaxed 101 defect structures with PBEsol, and then, with r²SCAN, the best at each charge that the defect held. A relaxation stops, often at its first step in the second functional, once it is predicted to gain under 4 meV more in the first or 8 meV in the second, and that gain is counted. One that runs out of steps may have up to 50 meV left. The size correction (after Kumagai and Oba) uses a static permittivity of 10.0 to 12.4 by axis. Each of three sites of O had its own search through the charges. The numbers here are for the site O1, on which the defect costs least in r²SCAN, to within 0.1 eV, in mid-gap.", "VASP then relaxed the perfect cell and five of the defect's structures in DD-RSH-CAM, on the same lattice. The perfect cell's atoms moved by up to 0.05 Å, which gained 0.13 eV, and the defect's structures were given the same moves beforehand. The valence-band top is the perfect cell's highest level, moved by r²SCAN's step from its k-point to the true top. The gap of 5.73 eV is DD-RSH-CAM's by our DFT code on r²SCAN's structure, plus the 0.06 eV by which relaxing widened it at the cell's k-point. DD-RSH-CAM's share of exact exchange falls from 100% at short range to 26% at long range, which is the inverse of the crystal's electronic permittivity, and is half way between at 0.3 Å.", "With r²SCAN, VASP also relaxed the states that are stable or nearly so in a larger supercell, of 160 atoms whose images lie 12.2 Å apart, and corrected them likewise. That changed their energies by +0.35 eV at +4, +0.14 eV at +3, +0.01 eV at +2, +0.02 eV at +1 and −0.02 eV at 0. DD-RSH-CAM wasn't run in that cell, and its energies at those charges are given the same changes. A still larger cell might move a level by up to as much again, either way.", "As the Fermi level rises through the gap, the defect's charge goes from +4 to +2, then 0. (+4/+2) lies 2.27 eV above the valence-band top and 3.46 eV below the conduction-band bottom. It takes more than one electron at once (negative U), and there the charge +3 lies 0.47 eV higher. (+2/0) lies 2.71 eV above the valence-band top and 3.02 eV below the conduction-band bottom. It takes more than one electron at once (negative U), and there the charge +1 lies 0.35 eV higher. No negative state was found to be stable in the gap.", "Counting from the valence-band top, the study from r²SCAN's energies, in HSE06's gap of 4.2 eV, has (+4/+2) at 1.18 eV; (+2/0) at 1.62 eV. That puts (+4/+2) 3.00 eV and (+2/0) 2.56 eV below HSE06's conduction-band bottom.", "At a charge of 0, it has 3 Ga at 2.27 to 2.36 Å, where O had 3 Ga at 1.83 to 1.94 Å, and lies 0.5 Å off the site. At a charge of +2, it has 1 O at 1.82 Å, where O had 3 Ga at 1.83 to 1.94 Å (of which 3 Ga are now 2.37 to 2.71 Å away), and lies 0.7 Å off the site, and one O atom has moved 0.7 Å towards the defect's site. At a charge of +4, it has 2 O at 1.76 Å, where O had 3 Ga at 1.83 to 1.94 Å (of which 3 Ga are now 2.52 to 3.05 Å away), and lies 0.8 Å off the site, and one Ga atom has moved 1.4 Å away from the defect's site.", "The defect's own relaxation in DD-RSH-CAM gained 0.32 eV at +4, 0.32 eV at +3, 0.23 eV at +2, 0.05 eV at +1 and 0.04 eV at 0.", "The following capture's numbers are only for information, and aren't settled, since one of its two states isn't counted as stable. At a charge of +4 the defect can capture an electron from the conduction-band bottom, which frees 2.99 eV. Its luminescence isn't settled, since with the atoms held the charge of +3 didn't stay on the defect, so these numbers are only for information. The atoms then move, by 5.8 amu^½ Å in mass-weighted distance, and give 2.27 eV to phonons, so the emission peaks at 0.72 eV. Of that relaxation, 0.21 eV is the correction for the cell's size, mostly for the ions' polarisation beyond it. The motion and its forces are only those within the cell. By the forces that set off that motion, the phonons' mean energy is 11 meV, and so the Huang–Rhys factor is 212. That makes the band 0.37 eV wide at half its height in the cold, and 0.81 eV at 300 K. The two states' parabolas cross 0.06 eV up, which is the classical barrier to capture without light. Any error in DD-RSH-CAM's gap passes into these energies. This capture is at the level (+4/+3), 2.74 eV above the valence-band top and 2.99 eV below the conduction-band bottom. That isn't among the levels above, since the state at a charge of +3 misses being stable by 0.47 eV where it comes nearest. In that state, with one unpaired electron and 59% of the atoms' spin on one Se, it has 1 O at 1.74 Å, where O had 3 Ga at 1.83 to 1.94 Å (of which 3 Ga are now 2.52 to 2.93 Å away), and lies 0.8 Å off the site, and one Ga atom has moved 1.2 Å away from the defect's site.", "The levels on the other sites are only for information, and are from r²SCAN's energies in the first supercell, counted from HSE06's valence-band top. On O3 it costs 1.02 eV more in mid-gap, and has (+2/+1) at 1.87 eV; (+1/0) at 2.30 eV. On O2 it costs 1.10 eV more in mid-gap, and has (+4/+2) at 1.47 eV; (+2/+1) at 1.55 eV; (+1/0) at 1.67 eV.", "The functionals r²SCAN, HSE06 and DD-RSH-CAM agree that this defect can turn positive (a donor level), and that it is stable at a charge of +4, +2 and 0. A level counts here however deep it is, and needn't dope the crystal. Further charges may be stable in each. Of the levels that can be compared, (+4/+2) differs most: r²SCAN, HSE06 and DD-RSH-CAM put it 28%, 29% and 40% of the way up their gaps, and differ by 12% of the gap. These results aren't independent: each hybrid starts from r²SCAN's structures and spins and tries no other charge, and r²SCAN takes HSE06's band edges."]}, "run_times": {"this_property": ["Our DFT code, r²SCAN DFPT permittivity and Born charges with their ground state (10 atoms, 96 k-points, further k-points of its own for the field's response): 20 s on 4 vCPUs (AMD EPYC 9R45).", "Our DFT code, RPA@r²SCAN dielectric matrix at one q-point with its ground state (10 atoms, 6 k-points, 943 empty bands, 150 eV screening cutoff): 6 s on 16 vCPUs (AMD EPYC).", "Our DFT code, DD-RSH-CAM single point (10 atoms, 72 k-points): 25 s on 16 vCPUs (AMD EPYC).", "Our DFT code, DD-RSH-CAM's screened stand-in single point with band energies (10 atoms, 72 k-points, bands at 5 k-points): 52 s on 16 vCPUs (AMD EPYC).", "Our DFT code, r²SCAN single point (10 atoms, 96 k-points): 14 s on 4 vCPUs (Intel Xeon).", "Our DFT code, HSE06 single point with band energies (10 atoms, 72 k-points, bands at 5 k-points): 32 s on 16 vCPUs (Intel Xeon).", "Our DFT code, r²SCAN single point with band energies (10 atoms, 200 k-points, bands at 4 k-points): 5 s on 4 vCPUs (Intel Xeon).", "Our DFT code, r²SCAN DFPT Γ-point phonons, permittivity and Born charges with their ground state (10 atoms, 96 k-points, further k-points of its own for the field's response): 20 s on 16 vCPUs (Intel Xeon).", "pydefect, finite-size charge corrections, 110 runs: 2 to 4 s each on 4 vCPUs (AMD EPYC), summing to 4.7 min.", "Its runs, timed or not, include those on the perfect crystal, and the semilocal search for the defect's structures."]}}